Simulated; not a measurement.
{"formula": "MgCoSn2V3(PO4)6", "space_group": "P1", "property": "electric field gradients and quadrupole couplings", "method": {"name": "r²SCAN+U (U = 2.3 eV on Co and 1 eV on V)", "program": "dft", "known_error": "In our tests on 74 crystals, none a known magnet or with a U, 83 quadrupole couplings lay typically 10% from the measured ones, but small ones can be far off, and in four salts with nearly degenerate d orbitals Fe's Mössbauer splittings were mostly 1.6 to 3 times too large."}, "notes": ["The gradients are for atoms at rest. Vzz is the tensor's principal value of largest size. A coupling is the size of eQVzz/h, for the isotope's tabulated quadrupole moment Q (Stone, IAEA, INDC(NDS)-0833, 2021). A site's number counts its element's sites in the structure's order.", "Spin–orbit coupling is left out, which can move the gradients at and beside Sn. In our tests it moved some heavy elements' by next to nothing, and Bi's in Bi₂Se₃ by over half.", "The gradients are those of the magnetic state, whose order, uneven filling of the orbitals or slight distortion can give a site a gradient or an asymmetry that the structure's symmetry forbids. Where it makes a site's atoms differ, the largest is given. An NQR line leaves out the hyperfine field of that order, which would split it.", "The remaining notes are on the crystal's structure and ground state.", "In our tests on oxides, the gap in r²SCAN with a U missed measured ones by 0.5 eV on average, and was about as often too wide as too narrow.", "r²SCAN+U can choose the wrong magnetic order, or give one to a crystal that really has none."], "caution": "Some of these results are doubtful; see the notes after them.", "structure": {"cell": {"a": 8.268, "b": 8.467, "c": 9.086, "alpha": 63.09, "beta": 63.16, "gamma": 60.19}, "sites": [["Mg", "1a", 0.0087, 0.0056, -0.0039], ["Co", "1a", 0.9908, 0.7283, 0.8696], ["Sn", "1a", 0.4576, 0.0696, 0.8108], ["Sn", "1a", 0.8392, 0.5898, 0.2784], ["V", "1a", 0.1865, 0.9074, 0.2974], ["V", "1a", 0.4564, 0.2366, 0.4079], ["V", "1a", 0.6693, 0.4257, 0.7908], ["P", "1a", 0.0748, 0.1135, 0.6025], ["P", "1a", 0.2838, 0.5993, 0.1099], ["P", "1a", 0.3603, 0.5355, 0.5968], ["P", "1a", 0.5697, 0.0456, 0.1007], ["P", "1a", 0.7874, 0.8242, 0.593], ["P", "1a", 0.8522, 0.3171, 0.1066], ["O", "1a", 0.0417, 0.1492, 0.1354], ["O", "1a", 0.0831, 0.9527, 0.7768], ["O", "1a", 0.1153, 0.0489, 0.4565], ["O", "1a", 0.1176, 0.59, 0.078], ["O", "1a", 0.1645, 0.5523, 0.7314], ["O", "1a", 0.2108, 0.8074, 0.1093], ["O", "1a", 0.2397, 0.1834, 0.5577], ["O", "1a", 0.2927, 0.4737, 0.2922], ["O", "1a", 0.3553, 0.6741, 0.4178], ["O", "1a", 0.4449, 0.94, 0.1373], ["O", "1a", 0.4551, 0.328, 0.5771], ["O", "1a", 0.4731, 0.5542, 0.97], ["O", "1a", 0.4971, 0.1361, 0.2389], ["O", "1a", 0.4988, 0.5532, 0.6516], ["O", "1a", 0.5718, 0.1901, 0.9183], ["O", "1a", 0.5966, 0.9826, 0.5496], ["O", "1a", 0.6838, 0.2926, 0.2716], ["O", "1a", 0.7864, 0.8986, 0.0918], ["O", "1a", 0.7829, 0.6287, 0.6572], ["O", "1a", 0.7803, 0.8779, 0.742], ["O", "1a", 0.8356, 0.2866, 0.9585], ["O", "1a", 0.8541, 0.5136, 0.065], ["O", "1a", 0.8809, 0.2782, 0.6298], ["O", "1a", 0.9576, 0.8426, 0.4304]], "relaxed_in": "r²SCAN+U (U = 2.3 eV on Co and 1 eV on V)", "starting_structure": "a calculated one from the Materials Project"}, "values": {"sites": {"Mg": {"Vzz_1e21_V_per_m2": 2.25, "asymmetry": 0.76, "isotope": "25Mg", "quadrupole_coupling_size_MHz": 10.8, "highest_NQR_line_MHz": 2.98}, "Co": {"Vzz_1e21_V_per_m2": 8.06, "asymmetry": 0.71, "isotope": "59Co", "quadrupole_coupling_size_MHz": 81.8, "highest_NQR_line_MHz": 16.6}, "Sn1": {"Vzz_1e21_V_per_m2": -11.4, "asymmetry": 0.35}, "Sn2": {"Vzz_1e21_V_per_m2": -21.0, "asymmetry": 0.26}, "V1": {"Vzz_1e21_V_per_m2": -7.71, "asymmetry": 0.46, "Vzz_axis": "at 76° to its shortest bond (to O)", "isotope": "51V", "quadrupole_coupling_size_MHz": 9.69, "highest_NQR_line_MHz": 2.03}, "V2": {"Vzz_1e21_V_per_m2": 5.35, "asymmetry": 0.18, "Vzz_axis": "towards a neighbouring O", "isotope": "51V", "quadrupole_coupling_size_MHz": 6.73, "highest_NQR_line_MHz": 1.44}, "V3": {"Vzz_1e21_V_per_m2": -6.91, "asymmetry": 0.38, "Vzz_axis": "at 84° to its shortest bond (to O)", "isotope": "51V", "quadrupole_coupling_size_MHz": 8.69, "highest_NQR_line_MHz": 1.83}, "P1": {"Vzz_1e21_V_per_m2": -2.81, "asymmetry": 0.87}, "P2": {"Vzz_1e21_V_per_m2": 2.15, "asymmetry": 0.86}, "P3": {"Vzz_1e21_V_per_m2": 3.26, "asymmetry": 0.39}, "P4": {"Vzz_1e21_V_per_m2": 1.91, "asymmetry": 0.21}, "P5": {"Vzz_1e21_V_per_m2": -2.87, "asymmetry": 0.81}, "P6": {"Vzz_1e21_V_per_m2": -1.19, "asymmetry": 0.41}, "O1": {"Vzz_1e21_V_per_m2": 9.15, "asymmetry": 0.15, "isotope": "17O", "quadrupole_coupling_size_MHz": 5.66, "highest_NQR_line_MHz": 1.69}, "O2": {"Vzz_1e21_V_per_m2": 8.96, "asymmetry": 0.62, "isotope": "17O", "quadrupole_coupling_size_MHz": 5.55, "highest_NQR_line_MHz": 1.56}, "O3": {"Vzz_1e21_V_per_m2": 10.1, "asymmetry": 0.11, "isotope": "17O", "quadrupole_coupling_size_MHz": 6.24, "highest_NQR_line_MHz": 1.87}, "O4": {"Vzz_1e21_V_per_m2": 8.74, "asymmetry": 0.77, "isotope": "17O", "quadrupole_coupling_size_MHz": 5.41, "highest_NQR_line_MHz": 1.49}, "O5": {"Vzz_1e21_V_per_m2": 8.77, "asymmetry": 0.33, "isotope": "17O", "quadrupole_coupling_size_MHz": 5.43, "highest_NQR_line_MHz": 1.6}, "O6": {"Vzz_1e21_V_per_m2": 8.57, "asymmetry": 0.57, "isotope": "17O", "quadrupole_coupling_size_MHz": 5.31, "highest_NQR_line_MHz": 1.51}, "O7": {"Vzz_1e21_V_per_m2": 9.14, "asymmetry": 0.3, "isotope": "17O", "quadrupole_coupling_size_MHz": 5.66, "highest_NQR_line_MHz": 1.67}, "O8": {"Vzz_1e21_V_per_m2": 9.89, "asymmetry": 0.34, "isotope": "17O", "quadrupole_coupling_size_MHz": 6.12, "highest_NQR_line_MHz": 1.8}, "O9": {"Vzz_1e21_V_per_m2": 9.38, "asymmetry": 0.28, "isotope": "17O", "quadrupole_coupling_size_MHz": 5.81, "highest_NQR_line_MHz": 1.72}, "O10": {"Vzz_1e21_V_per_m2": 8.63, "asymmetry": 0.25, "isotope": "17O", "quadrupole_coupling_size_MHz": 5.34, "highest_NQR_line_MHz": 1.58}, "O11": {"Vzz_1e21_V_per_m2": 8.44, "asymmetry": 0.93, "isotope": "17O", "quadrupole_coupling_size_MHz": 5.22, "highest_NQR_line_MHz": 1.4}, "O12": {"Vzz_1e21_V_per_m2": 9.77, "asymmetry": 0.06, "isotope": "17O", "quadrupole_coupling_size_MHz": 6.05, "highest_NQR_line_MHz": 1.81}, "O13": {"Vzz_1e21_V_per_m2": 10.4, "asymmetry": 0.26, "isotope": "17O", "quadrupole_coupling_size_MHz": 6.43, "highest_NQR_line_MHz": 1.9}, "O14": {"Vzz_1e21_V_per_m2": 9.05, "asymmetry": 0.12, "isotope": "17O", "quadrupole_coupling_size_MHz": 5.6, "highest_NQR_line_MHz": 1.68}, "O15": {"Vzz_1e21_V_per_m2": 8.37, "asymmetry": 0.91, "isotope": "17O", "quadrupole_coupling_size_MHz": 5.18, "highest_NQR_line_MHz": 1.39}, "O16": {"Vzz_1e21_V_per_m2": 9.5, "asymmetry": 0.44, "isotope": "17O", "quadrupole_coupling_size_MHz": 5.88, "highest_NQR_line_MHz": 1.7}, "O17": {"Vzz_1e21_V_per_m2": 9.54, "asymmetry": 0.05, "isotope": "17O", "quadrupole_coupling_size_MHz": 5.91, "highest_NQR_line_MHz": 1.77}, "O18": {"Vzz_1e21_V_per_m2": 7.99, "asymmetry": 0.49, "isotope": "17O", "quadrupole_coupling_size_MHz": 4.94, "highest_NQR_line_MHz": 1.42}, "O19": {"Vzz_1e21_V_per_m2": 10.0, "asymmetry": 0.04, "isotope": "17O", "quadrupole_coupling_size_MHz": 6.21, "highest_NQR_line_MHz": 1.86}, "O20": {"Vzz_1e21_V_per_m2": -8.45, "asymmetry": 0.93, "isotope": "17O", "quadrupole_coupling_size_MHz": 5.23, "highest_NQR_line_MHz": 1.4}, "O21": {"Vzz_1e21_V_per_m2": 9.28, "asymmetry": 0.32, "isotope": "17O", "quadrupole_coupling_size_MHz": 5.75, "highest_NQR_line_MHz": 1.69}, "O22": {"Vzz_1e21_V_per_m2": 9.55, "asymmetry": 0.67, "isotope": "17O", "quadrupole_coupling_size_MHz": 5.91, "highest_NQR_line_MHz": 1.65}, "O23": {"Vzz_1e21_V_per_m2": 9.4, "asymmetry": 0.33, "isotope": "17O", "quadrupole_coupling_size_MHz": 5.82, "highest_NQR_line_MHz": 1.71}, "O24": {"Vzz_1e21_V_per_m2": 9.67, "asymmetry": 0.17, "isotope": "17O", "quadrupole_coupling_size_MHz": 5.98, "highest_NQR_line_MHz": 1.79}}}, "ground_state": {"method": "r²SCAN+U", "program": "dft", "energy_above_hull_meV_per_atom": 59, "magnetic_order": "ferrimagnetic", "kind_of_order_is_decided_in_this_method": false}, "notes_on_the_results": {"notes": ["By Löwdin's projections, V1's d orbitals hold 3.13 electrons, and dxy + dx²−y² − (dxz + dyz)/2 − dz² is −0.59, with z along the axis of Vzz; V2's d orbitals hold 3.06 electrons, and dxy + dx²−y² − (dxz + dyz)/2 − dz² is +0.56, with z along the axis of Vzz; V3's d orbitals hold 3.14 electrons, and dxy + dx²−y² − (dxz + dyz)/2 − dz² is −0.61, with z along the axis of Vzz. These counts move charge from anions to cations, so they compare only between sites with like neighbours, and to about 0.03 electron. A positive imbalance makes Vzz more positive, but uneven p orbitals, which aren't counted, often outweigh it.", "Where the asymmetry is near 1, Vzz's sign and axis say little.", "The remaining notes are on the crystal's structure and ground state.", "The magnetic order is undecided, since the lowest states are too close to rank with confidence.", "The electrons with a U may settle in several states, and this is the lowest that a search found in this cell."]}, "run_times": {"this_property": ["r²SCAN+U single point with electric field gradients (37 atoms, 80 k-points, spin-polarised): 3.0 min on 16 vCPUs (AMD EPYC).", "r²SCAN+U single point (37 atoms, 80 k-points, spin-polarised): 3.9 min on 16 vCPUs (AMD EPYC).", "Together these used 1.8 vCPU-hours."]}}